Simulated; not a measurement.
{"material": "amorphous SiO₂/largely crystalline HfO₂ with an oxide layer of 50% Ba and 50% Nd", "family": "dipole layers between amorphous silica and largely crystalline hafnia", "design": {"dopant": "Ba", "codopant": "Nd", "share": 50}, "added_cations_1e14_per_cm2": {"Ba": 3.63, "Nd": 3.63}, "method": "Learned potentials made this structure. NEP89 quenched the two films, and PET-MAD relaxed them, and then, with every mass set to 25 u, melted the middle of the stack at 5000 K, held it at 3200 K for 4.5 ps, cooled it to 1400 K in 9 ps and then to 100 K, and relaxed it. r²SCAN in our DFT code at 500 eV (PAW, Γ point, dipole correction) then relaxed it for up to 12 steps, towards 0.12 eV/Å. Atoms tagged 0 stayed where the potentials put them, and those tagged 2 moved as one body. The undoped stacks' and crystalline oxides' values were calculated beforehand in our DFT code, with the same PAW files. A threshold shift is the vacuum step of a blank, which is the same stack with a layer of HfO₂, less this stack's. The learned potential is poor for open 4f shells, so it melted La in place of Nd, and only the DFT relaxation tells the two apart. There Nd is trivalent, with its 4f electrons held in the core, so their levels are left out of the gap.", "check_against_measurements": "This method missed its check: for six elements, differences between mean shifts were 0.32 V off, where 0.25 was allowed and predicting no change gives 0.44. That supports a large change's direction, and not its size. The other quantities are unchecked. No measured shift was compared for Ba. No measured shift was compared for Nd.", "limits": "There is no silicon channel, gate metal or fixed charge, and the layer was put at the interface by hand. The potentials have no explicit long-range electrostatics. PET-MAD's energies favour large dipoles more than r²SCAN's do, so it probably exaggerates differences between layers. The slab's free faces can set its gap. The melt's height is fixed by an assumed volume for each oxide, which the added thickness mostly repeats.", "note": "This is one small glass. Its step scatters from glass to glass by 0.6 to 1.2 V, depending on the layer, so only the mean of many is a prediction. A state's shares are as our DFT code divides it among the atoms, and another division would give other shares.", "caution": "Some of these results are doubtful; see the notes after them.", "zero_of_the_shifts": "The blank only adds HfO₂ to HfO₂, which should shift nothing, yet its vacuum step lies 0.26 ± 0.05 V from that of the stack with no layer, for an unknown cause. So the zero of these shifts is unsure by about that much, and those from the blank were mostly more negative than the measured ones.", "threshold_shift_of_all_cells_V": {"mean": -1.04, "standard_error": 0.076, "cells": 128, "mean_from_the_stack_with_no_layer": -0.775}, "r2SCAN": {"vacuum_step_hafnia_less_silica_eV": -0.206, "slab_gap_eV": 4.185, "highest_filled_state_shares": {"O": 0.96, "Si": 0.02, "Hf": 0.01, "Ba": 0.0, "Nd": 0.01}, "lowest_empty_state_shares": {"O": 0.67, "Si": 0.21, "Hf": 0.03, "Ba": 0.05, "Nd": 0.05}, "threshold_shift_V": -1.655, "largest_force_left_eV_per_angstrom": 0.109, "dopants": {"Ba": {"effective_coordination_number": 5.96, "oxygen_bond_angstrom": 2.716, "share_of_its_oxygens_on_Si": 0.5, "share_of_its_oxygens_on_Hf": 0.45}, "Nd": {"effective_coordination_number": 5.07, "oxygen_bond_angstrom": 2.384, "share_of_its_oxygens_on_Si": 0.47, "share_of_its_oxygens_on_Hf": 0.53}}, "Si_O_Si_bridges": 43, "oxygens_on_one_Si": 10, "O_O_bonds": 0}, "structure_from_the_learned_potentials": {"cell_angstrom": [10.5, 10.5, 30.0], "elements": "O O O O Si O Si O O O O O Si O O Si Si Si O Si Si O O O Si O Si O O Si O O O Si O O O O O Si Si O O Si O O O O O Si Si O O O O O O Si Si O Si O O O Si Si O O Si O O Si O Hf Hf O O O O O O O O O O O O Hf O O Hf Hf O O O Hf Hf O O Hf O Hf Hf O Hf Hf Hf Hf O O Hf O Hf O O O O O O O O O O Hf O O O O Hf Hf Hf Hf O O O O Hf O Hf O O Hf O O O Ba Nd O Ba Nd Nd O Ba Ba O O O O Nd O O O", "tags": "010011110010000101000110111100010010000011101100100010111111000110101101212112222211122112221222111211121121112222121111211121222112122222212111111111111111111111", "positions_angstrom": [[7.958, 3.794, 7.859], [6.084, 8.502, 10.322], [5.118, 6.359, 5.559], [9.864, 5.05, 6.308], [2.885, 9.741, 9.745], [0.753, 2.94, 9.987], [3.072, 5.424, 12.593], [7.417, 8.484, 12.791], [9.252, 0.925, 8.011], [0.346, 1.408, 5.878], [4.114, 5.13, 11.371], [6.62, 9.999, 7.873], [1.799, 3.466, 8.822], [5.679, 4.941, 7.648], [5.818, 0.955, 5.7], [7.975, 9.786, 13.661], [1.825, 1.175, 6.555], [6.01, 8.835, 11.941], [1.164, 7.209, 6.766], [4.845, 2.131, 6.251], [5.746, 4.946, 6.015], [5.994, 3.778, 9.902], [4.385, 2.547, 11.69], [1.703, 10.051, 6.561], [0.961, 1.436, 10.676], [6.002, 10.498, 11.905], [4.483, 7.425, 14.363], [5.782, 7.146, 15.284], [5.318, 7.782, 7.889], [0.31, 5.913, 7.34], [3.46, 8.271, 6.214], [3.928, 5.929, 13.855], [8.858, 8.914, 9.04], [5.643, 9.071, 8.822], [2.798, 8.85, 11.088], [2.117, 8.838, 8.64], [7.311, 4.863, 5.551], [4.976, 3.59, 5.499], [1.847, 2.175, 7.843], [2.095, 8.552, 7.041], [9.495, 7.492, 9.709], [8.591, 0.214, 12.468], [7.74, 0.746, 10.047], [9.296, 1.217, 6.381], [6.779, 0.084, 14.407], [3.279, 3.665, 9.435], [4.357, 10.012, 9.14], [9.771, 6.56, 8.366], [8.637, 6.608, 10.717], [6.4, 3.652, 8.332], [5.002, 7.804, 6.289], [8.697, 2.614, 5.805], [0.382, 7.868, 10.507], [8.28, 0.032, 5.832], [10.269, 0.424, 10.292], [7.155, 2.391, 12.133], [2.276, 4.068, 13.025], [9.015, 0.026, 9.324], [0.879, 3.228, 13.229], [9.032, 9.57, 14.863], [6.719, 10.214, 6.236], [3.318, 1.574, 5.977], [5.481, 2.404, 7.761], [1.005, 1.804, 12.26], [7.369, 0.915, 11.621], [8.514, 4.124, 6.363], [2.289, 0.7, 10.134], [6.064, 8.851, 5.611], [4.431, 3.708, 10.622], [4.884, 8.175, 12.878], [1.253, 4.799, 8.073], [1.516, 8.033, 11.678], [6.25, 2.461, 22.677], [9.285, 9.495, 20.203], [7.714, 2.458, 24.07], [0.261, 9.606, 18.872], [4.334, 10.182, 18.297], [0.997, 5.961, 22.68], [0.997, 9.465, 22.677], [1.0, 2.464, 22.687], [8.972, 9.474, 22.479], [3.761, 7.715, 24.436], [7.845, 4.137, 20.619], [9.851, 5.898, 18.641], [1.95, 6.518, 12.118], [6.567, 4.206, 24.499], [3.724, 9.475, 22.481], [7.953, 0.735, 16.039], [7.95, 2.445, 15.237], [3.759, 4.213, 24.447], [5.137, 7.709, 22.971], [7.719, 5.958, 24.069], [4.881, 2.518, 18.727], [1.322, 7.714, 24.489], [8.975, 2.462, 22.488], [5.131, 0.711, 22.969], [6.459, 4.001, 19.13], [4.789, 5.241, 18.357], [7.482, 2.035, 19.33], [10.381, 0.714, 22.972], [5.02, 0.788, 20.804], [6.071, 0.476, 19.035], [0.882, 0.946, 18.156], [6.572, 7.709, 24.495], [4.027, 5.88, 20.24], [3.895, 0.851, 16.673], [7.719, 9.462, 24.066], [3.624, 2.278, 20.39], [9.922, 0.801, 20.814], [2.496, 2.106, 17.484], [2.469, 5.961, 24.066], [6.246, 9.46, 22.681], [2.468, 2.462, 24.074], [9.007, 4.213, 24.443], [7.565, 9.634, 19.268], [1.315, 0.711, 24.498], [2.114, 1.139, 19.919], [7.452, 4.249, 17.444], [1.806, 4.846, 17.218], [7.1, 6.173, 19.346], [9.006, 0.71, 24.444], [9.711, 1.084, 16.984], [5.038, 4.17, 20.859], [8.768, 5.953, 20.342], [6.564, 0.711, 24.495], [1.908, 10.335, 16.709], [3.757, 0.714, 24.443], [1.318, 4.215, 24.501], [10.384, 7.714, 22.967], [9.166, 2.626, 20.304], [1.006, 4.857, 19.119], [10.383, 4.21, 22.975], [9.847, 7.688, 20.835], [8.974, 5.964, 22.483], [9.011, 7.715, 24.436], [3.726, 5.959, 22.483], [2.468, 9.466, 24.064], [3.724, 2.466, 22.489], [5.131, 4.207, 22.974], [2.228, 6.516, 19.527], [6.248, 5.957, 22.684], [3.565, 3.834, 17.442], [4.808, 7.553, 20.811], [10.343, 4.367, 20.844], [9.086, 5.91, 15.683], [2.802, 9.158, 20.178], [1.404, 0.11, 14.393], [2.752, 3.955, 19.654], [9.512, 6.76, 13.326], [5.313, 2.069, 13.753], [9.566, 3.713, 16.254], [4.469, 2.87, 15.978], [1.593, 7.602, 16.895], [8.7, 4.034, 10.769], [6.205, 0.75, 16.995], [0.764, 2.527, 14.674], [3.244, 8.141, 15.099], [10.146, 4.178, 12.85], [7.261, 6.482, 16.918], [10.496, 2.911, 18.726], [3.629, 0.636, 14.691], [0.878, 8.768, 12.954]]}, "structure_after_r2SCAN": {"cell_angstrom": [10.5, 10.5, 30.0], "elements": "O O O O Si O Si O O O O O Si O O Si Si Si O Si Si O O O Si O Si O O Si O O O Si O O O O O Si Si O O Si O O O O O Si Si O O O O O O Si Si O Si O O O Si Si O O Si O O Si O Hf Hf O O O O O O O O O O O O Hf O O Hf Hf O O O Hf Hf O O Hf O Hf Hf O Hf Hf Hf Hf O O Hf O Hf O O O O O O O O O O Hf O O O O Hf Hf Hf Hf O O O O Hf O Hf O O Hf O O O Ba Nd O Ba Nd Nd O Ba Ba O O O O Nd O O O", "tags": "010011110010000101000110111100010010000011101100100010111111000110101101212112222211122112221222111211121121112222121111211121222112122222212111111111111111111111", "positions_angstrom": [[7.958, 3.794, 7.859], [6.092, 8.477, 10.287], [5.118, 6.359, 5.559], [9.864, 5.05, 6.308], [2.882, 9.76, 9.733], [0.737, 2.931, 9.966], [3.031, 5.453, 12.55], [7.337, 8.437, 12.775], [9.252, 0.925, 8.011], [0.346, 1.408, 5.878], [4.156, 5.146, 11.402], [6.62, 9.999, 7.873], [1.799, 3.466, 8.822], [5.679, 4.941, 7.648], [5.818, 0.955, 5.7], [7.928, 9.727, 13.633], [1.825, 1.175, 6.555], [5.979, 8.851, 11.891], [1.164, 7.209, 6.766], [4.845, 2.131, 6.251], [5.746, 4.946, 6.015], [5.994, 3.79, 9.895], [4.43, 2.561, 11.705], [1.703, 10.051, 6.561], [0.976, 1.433, 10.652], [6.004, 10.5, 11.811], [4.29, 7.619, 14.249], [5.549, 7.403, 15.218], [5.318, 7.782, 7.889], [0.31, 5.913, 7.34], [3.46, 8.271, 6.214], [3.747, 6.081, 13.846], [8.858, 8.914, 9.04], [5.643, 9.071, 8.822], [2.747, 8.899, 11.086], [2.117, 8.838, 8.64], [7.311, 4.863, 5.551], [4.976, 3.59, 5.499], [1.847, 2.175, 7.843], [2.095, 8.552, 7.041], [9.462, 7.489, 9.686], [8.584, 0.111, 12.42], [7.77, 0.746, 10.013], [9.296, 1.217, 6.381], [6.748, 0.118, 14.285], [3.266, 3.682, 9.463], [4.357, 10.012, 9.14], [9.771, 6.56, 8.366], [8.584, 6.6, 10.664], [6.4, 3.652, 8.332], [5.002, 7.804, 6.289], [8.697, 2.614, 5.805], [0.349, 7.871, 10.457], [8.28, 0.032, 5.832], [10.308, 0.394, 10.274], [7.246, 2.372, 12.053], [2.253, 4.087, 12.957], [9.038, 0.016, 9.321], [0.905, 3.186, 13.234], [8.904, 9.487, 14.891], [6.719, 10.214, 6.236], [3.318, 1.574, 5.977], [5.481, 2.404, 7.761], [1.061, 1.782, 12.232], [7.389, 0.875, 11.583], [8.514, 4.124, 6.363], [2.313, 0.734, 10.086], [6.064, 8.851, 5.611], [4.443, 3.717, 10.643], [4.775, 8.24, 12.748], [1.253, 4.799, 8.073], [1.476, 8.031, 11.622], [6.146, 2.766, 22.282], [9.245, 9.793, 19.824], [7.61, 2.763, 23.675], [0.217, 9.861, 18.495], [4.299, 10.436, 18.034], [0.892, 6.266, 22.286], [0.893, 9.77, 22.282], [0.895, 2.769, 22.292], [8.868, 9.779, 22.084], [3.657, 8.02, 24.041], [7.771, 4.442, 20.212], [9.8, 6.278, 18.268], [1.914, 6.496, 11.964], [6.463, 4.511, 24.104], [3.62, 9.78, 22.086], [7.894, 0.853, 15.877], [7.854, 2.511, 14.94], [3.655, 4.518, 24.052], [5.033, 8.014, 22.576], [7.615, 6.263, 23.674], [4.775, 2.77, 18.34], [1.218, 8.019, 24.094], [8.871, 2.767, 22.093], [5.027, 1.016, 22.574], [6.358, 4.238, 18.769], [4.734, 5.5, 17.972], [7.377, 2.299, 19.028], [10.277, 1.019, 22.577], [4.924, 1.108, 20.45], [6.019, 0.725, 18.768], [0.843, 1.253, 17.806], [6.468, 8.014, 24.1], [3.938, 6.182, 19.832], [3.893, 1.176, 16.497], [7.615, 9.768, 23.671], [3.523, 2.591, 20.002], [9.851, 1.11, 20.405], [2.437, 2.45, 17.187], [2.365, 6.266, 23.671], [6.142, 9.765, 22.286], [2.364, 2.767, 23.68], [8.902, 4.518, 24.048], [7.533, 9.915, 18.882], [1.211, 1.016, 24.103], [2.01, 1.435, 19.569], [7.388, 4.432, 17.096], [1.672, 5.162, 16.816], [7.036, 6.476, 18.936], [8.902, 1.015, 24.049], [9.561, 1.326, 16.826], [4.946, 4.458, 20.464], [8.691, 6.26, 19.955], [6.46, 1.016, 24.1], [1.906, 10.628, 16.433], [3.653, 1.019, 24.048], [1.214, 4.52, 24.106], [10.28, 8.019, 22.572], [9.085, 2.928, 19.913], [0.919, 5.157, 18.727], [10.279, 4.516, 22.58], [9.775, 7.989, 20.454], [8.87, 6.269, 22.088], [8.907, 8.02, 24.042], [3.622, 6.264, 22.088], [2.364, 9.771, 23.67], [3.62, 2.771, 22.094], [5.027, 4.512, 22.579], [2.145, 6.826, 19.12], [6.144, 6.262, 22.289], [3.455, 4.178, 17.024], [4.718, 7.847, 20.411], [10.256, 4.672, 20.442], [9.047, 6.051, 15.429], [2.698, 9.426, 19.792], [1.82, 0.034, 14.128], [2.666, 4.282, 19.273], [9.518, 6.78, 13.155], [5.506, 2.2, 13.732], [9.461, 3.826, 15.923], [4.434, 3.187, 15.638], [1.038, 7.886, 16.611], [8.715, 4.012, 10.77], [6.13, 1.059, 16.74], [0.832, 2.471, 14.66], [3.004, 8.436, 14.788], [10.122, 4.105, 12.916], [7.192, 6.65, 16.612], [10.397, 3.253, 18.3], [3.883, 0.767, 14.54], [0.823, 8.743, 12.893]]}, "notes_on_the_results": {"known_limit": "Where our DFT code holds a lanthanide's 4f shell in the core, it uses pslibrary's PAW files with an added f projector. That projector was set by agreement with VASP, so a repeat in VASP isn't wholly independent. "}, "run_times": ["melt and quench of 2 cells with the learned potential PET-MAD, 64 runs (162 atoms): 2,136 to 4,537 s each on 4 vCPUs (AMD EPYC, Intel Xeon).", "r²SCAN relaxation in our DFT code, 128 runs (162 atoms): 134 to 1,223 s each on 16 vCPUs (AMD EPYC, Intel Xeon).", "HSE06 single point in our DFT code, 4 runs (162 atoms): 414 to 756 s each on 16 vCPUs (AMD EPYC, Intel Xeon)."]}